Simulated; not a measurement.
{"material": "SnS on MoSSe", "family": "stacked monolayers of unlike semiconductors", "design": {"first": "MoSSe", "second": "SnS"}, "what": "The band offsets of one monolayer on another. The barrier for an electron is the second sheet's conduction edge less the first's, and for a hole the first's valence edge less the second's. Where a sheet's two faces are of different elements, the one named last faces the other sheet. A polar sheet's free structure may be given either way up. No sheet's stability was tested. Structures are Cartesian, in Å.", "method": "Each free sheet is relaxed in r²SCAN+rVV10 within its structure type, after a rough relaxation in PBEsol. Its band edges against the vacuum are HSE06's, with r²SCAN's shift by spin–orbit coupling. A slightly strained common cell, relaxed in r²SCAN+rVV10, adds the dipole that joining makes. It stands for a twisted or incommensurate stack, on which the spacing and binding depend. The sheets' mixing of states and screening of each other are left out, as are excitons, and an alloy is one ordered cell. All is in VASP, without spin polarisation.", "check_against_measurements": {"summary": "No barrier for electrons was scored against a measurement in this family. Five between dichalcogenides of Mo, W or Pt were missed by 0.07 eV on average (Baranowski 2017, Li 2021, Catanzaro 2023, Zhao 2024, Zhang 2025). The one that was found for another sheet, from MoS₂ into BN, is converted from two measurements for holes that disagree (Xing 2020, Huberich 2026), and the calculation is 1.3 eV under their mean. The barrier for holes failed its check, mostly through doubtful measurements that it missed by up to 2.8 eV, as from WSe₂ into SnS₂ (Zribi 2019). It was 0.4 to 0.5 eV too small into BN from three dichalcogenides (Ulstrup 2019, Sushko 2020, Magorrian 2022), and 0.4 too large from MoSe₂ into PbI₂ (Xiao 2020). From WS₂ into GaS it is 0.97 eV, against 0.58 for stoichiometric GaS and 0.92 for a sulphur-poor film (Lu 2021). The least change below is a guess from those misses. No binding energy was checked.", "properties": {"barrier for electrons": {"bar": "unchecked", "least_change_taken_as_resolved": "0.6 eV"}}, "failed": {"barrier for holes": "an error in a change of 1.12 eV, against a bar of 0.35 and 1.07 for predicting no change, mostly through three doubtful measurements among nine"}}, "caution": "Some of these results are doubtful; see the notes after them.", "first": {"name": "MoSSe", "formula": "MoSeS", "structure_type": "trigonal prisms, like MoS₂", "edges_against_the_facing_vacuum_eV": {"r2SCAN": {"valence": -5.475, "conduction": -3.816}, "HSE06": {"valence": -5.696, "conduction": -3.662}, "HSE06_with_spin_orbit_shift": {"valence": -5.606, "conduction": -3.668}}, "edges_in_this_cell's_zone": ["K", "K"], "gap_eV": 1.938, "least_direct_gap_eV": 1.938, "vacuum_rise_from_far_to_facing_side_eV": -0.748, "before_relaxing": {"symbols": ["S", "Mo", "Se"], "cell": [[3.1571, 0.0, 0.0], [-1.57855, 2.734129, 0.0], [0.0, 0.0, 17.374148]], "positions": [[-0.0, 1.822753, 7.0], [0.0, 0.0, 8.576602], [-0.0, 1.822753, 10.374148]]}, "relaxed": {"symbols": ["S", "Mo", "Se"], "cell": [[3.239897, 0.0, 0.0], [-1.619949, 2.805833, 0.0], [0.0, 0.0, 17.215508]], "positions": [[-0.0, 1.870555, 7.0], [-0.0, 0.0, 8.522285], [-0.0, 1.870555, 10.215508]]}}, "second": {"name": "SnS", "formula": "SnS", "structure_type": "puckered, like black phosphorus", "edges_against_the_facing_vacuum_eV": {"r2SCAN": {"valence": -4.925, "conduction": -3.03}, "HSE06": {"valence": -5.128, "conduction": -2.912}, "HSE06_with_spin_orbit_shift": {"valence": -5.123, "conduction": -2.997}}, "edges_in_this_cell's_zone": ["0.56 Å⁻¹ from Γ", "0.66 Å⁻¹ from Γ"], "gap_eV": 2.126, "least_direct_gap_eV": 2.324, "vacuum_rise_from_far_to_facing_side_eV": -0.0, "before_relaxing": {"symbols": ["Sn", "S", "Sn", "S"], "cell": [[4.026, 0.0, 0.0], [0.0, 4.4408, 0.0], [0.0, 0.0, 16.5864]], "positions": [[0.0, 0.177632, 9.5864], [2.013, 2.042768, 9.5864], [2.013, 2.398032, 7.0], [0.0, -0.177632, 7.0]]}, "relaxed": {"symbols": ["Sn", "S", "Sn", "S"], "cell": [[3.966142, 0.0, 0.0], [0.0, 4.347258, 0.0], [0.0, 0.0, 16.953471]], "positions": [[0.0, 0.215361, 9.953471], [1.983071, 1.958268, 9.53263], [1.983071, 2.38899, 7.0], [0.0, 4.131897, 7.420841]]}}, "alignment": "type II, with electrons in MoSSe and holes in SnS, 1.52 eV apart", "barriers_from_first_into_second_eV": {"electron": 0.61, "hole": -0.422}, "stack": {"principal_strains": [[0.0054, -0.0062], [0.0063, -0.0053]], "spacing_A": 3.411, "rigid_binding_meV_per_A2": 19.38, "rise_of_second_sheet_by_the_dipole_eV": -0.06, "before_relaxing": {"symbols": ["S", "Mo", "Se", "S", "Mo", "Se", "S", "Mo", "Se", "S", "Mo", "Se", "S", "Mo", "Se", "S", "Mo", "Se", "S", "Mo", "Se", "S", "Mo", "Se", "S", "Mo", "Se", "S", "Mo", "Se", "S", "Mo", "Se", "S", "Mo", "Se", "S", "Mo", "Se", "S", "Mo", "Se", "S", "Mo", "Se", "S", "Mo", "Se", "S", "Mo", "Se", "S", "Mo", "Se", "S", "Mo", "Se", "Sn", "S", "Sn", "S", "Sn", "S", "Sn", "S", "Sn", "S", "Sn", "S", "Sn", "S", "Sn", "S", "Sn", "S", "Sn", "S", "Sn", "S", "Sn", "S", "Sn", "S", "Sn", "S", "Sn", "S", "Sn", "S", "Sn", "S", "Sn", "S", "Sn", "S", "Sn", "S"], "cell": [[11.725524, 0.0, 0.0], [-1.472536, 14.718458, 0.0], [0.0, 0.0, 23.984979]], "positions": [[7.580667, 10.586962, 7.0], [8.016963, 12.394491, 8.522285], [7.580667, 10.586962, 10.215508], [8.507808, 7.488339, 7.0], [8.944103, 9.295868, 8.522285], [8.507808, 7.488339, 10.215508], [9.434948, 4.389716, 7.0], [9.871244, 6.197246, 8.522285], [9.434948, 4.389716, 10.215508], [10.362089, 1.291093, 7.0], [10.798384, 3.098623, 8.522285], [10.362089, 1.291093, 10.215508], [4.417501, 11.361617, 7.0], [4.853796, 13.169147, 8.522285], [4.417501, 11.361617, 10.215508], [5.344642, 8.262994, 7.0], [5.780937, 10.070524, 8.522285], [5.344642, 8.262994, 10.215508], [6.271782, 5.164372, 7.0], [6.708077, 6.971901, 8.522285], [6.271782, 5.164372, 10.215508], [7.198922, 2.065749, 7.0], [7.635218, 3.873278, 8.522285], [7.198922, 2.065749, 10.215508], [6.653527, 13.685584, 7.0], [8.562358, 0.774656, 8.522285], [6.653527, 13.685584, 10.215508], [1.254335, 12.136273, 7.0], [1.69063, 13.943802, 8.522285], [1.254335, 12.136273, 10.215508], [2.181475, 9.03765, 7.0], [2.617771, 10.84518, 8.522285], [2.181475, 9.03765, 10.215508], [3.108616, 5.939027, 7.0], [3.544911, 7.746557, 8.522285], [3.108616, 5.939027, 10.215508], [4.035756, 2.840405, 7.0], [4.472052, 4.647934, 8.522285], [4.035756, 2.840405, 10.215508], [3.490361, 14.46024, 7.0], [5.399192, 1.549311, 8.522285], [3.490361, 14.46024, 10.215508], [-0.981691, 9.812306, 7.0], [-0.545396, 11.619835, 8.522285], [-0.981691, 9.812306, 10.215508], [-0.05455, 6.713683, 7.0], [0.381745, 8.521213, 8.522285], [-0.05455, 6.713683, 10.215508], [0.87259, 3.61506, 7.0], [1.308885, 5.42259, 8.522285], [0.87259, 3.61506, 10.215508], [1.79973, 0.516438, 7.0], [2.236026, 2.323967, 8.522285], [1.79973, 0.516438, 10.215508], [9.816693, 12.910929, 7.0], [0.0, 0.0, 8.522285], [9.816693, 12.910929, 10.215508], [9.236239, 2.967863, 14.031508], [6.624205, 3.259521, 14.452349], [6.304858, 2.967863, 16.984979], [6.332436, 0.315829, 16.564138], [4.540553, 14.742629, 14.031508], [3.401054, 0.315829, 14.452349], [1.609172, 14.742629, 16.984979], [1.636749, 12.090596, 16.564138], [9.819777, 8.855246, 14.031508], [7.207743, 9.146904, 14.452349], [6.888396, 8.855246, 16.984979], [6.915974, 6.203212, 16.564138], [6.596627, 5.911554, 14.031508], [3.984592, 6.203212, 14.452349], [3.665246, 5.911554, 16.984979], [3.692823, 3.259521, 16.564138], [3.373477, 2.967863, 14.031508], [0.761442, 3.259521, 14.452349], [0.442096, 2.967863, 16.984979], [0.469673, 0.315829, 16.564138], [10.403315, 14.742629, 14.031508], [9.263817, 0.315829, 14.452349], [7.471934, 14.742629, 16.984979], [7.499512, 12.090596, 16.564138], [7.180165, 11.798937, 14.031508], [4.56813, 12.090596, 14.452349], [4.248784, 11.798937, 16.984979], [4.276361, 9.146904, 16.564138], [3.957015, 8.855246, 14.031508], [1.34498, 9.146904, 14.452349], [1.025634, 8.855246, 16.984979], [1.053211, 6.203212, 16.564138], [0.733865, 5.911554, 14.031508], [9.847355, 6.203212, 14.452349], [9.528008, 5.911554, 16.984979], [9.555586, 3.259521, 16.564138], [1.317403, 11.798937, 14.031508], [10.430893, 12.090596, 14.452349], [10.111546, 11.798937, 16.984979], [10.139124, 9.146904, 16.564138]]}, "relaxed": {"symbols": ["S", "Mo", "Se", "S", "Mo", "Se", "S", "Mo", "Se", "S", "Mo", "Se", "S", "Mo", "Se", "S", "Mo", "Se", "S", "Mo", "Se", "S", "Mo", "Se", "S", "Mo", "Se", "S", "Mo", "Se", "S", "Mo", "Se", "S", "Mo", "Se", "S", "Mo", "Se", "S", "Mo", "Se", "S", "Mo", "Se", "S", "Mo", "Se", "S", "Mo", "Se", "S", "Mo", "Se", "S", "Mo", "Se", "Sn", "S", "Sn", "S", "Sn", "S", "Sn", "S", "Sn", "S", "Sn", "S", "Sn", "S", "Sn", "S", "Sn", "S", "Sn", "S", "Sn", "S", "Sn", "S", "Sn", "S", "Sn", "S", "Sn", "S", "Sn", "S", "Sn", "S", "Sn", "S", "Sn", "S", "Sn", "S"], "cell": [[11.725524, 0.0, 0.0], [-1.472536, 14.718458, 0.0], [0.0, 0.0, 23.57582]], "positions": [[7.580157, 10.586504, 7.022496], [8.013345, 12.398653, 8.547741], [7.587212, 10.578213, 10.236376], [8.502577, 7.49152, 7.010346], [8.947782, 9.297326, 8.537585], [8.508939, 7.485516, 10.238599], [9.437779, 4.388951, 7.011596], [9.866695, 6.20577, 8.527826], [9.433223, 4.401998, 10.230003], [10.363717, 1.292376, 7.02303], [10.798308, 3.105644, 8.544428], [10.365747, 1.293345, 10.243659], [4.423208, 11.355638, 7.019359], [4.85339, 13.167548, 8.542944], [4.414669, 11.357821, 10.244342], [5.343685, 8.261519, 7.020507], [5.78189, 10.06908, 8.546501], [5.352493, 8.252193, 10.23928], [6.271135, 5.16047, 7.00992], [6.708832, 6.971112, 8.53704], [6.262864, 5.15225, 10.219643], [7.211533, 2.060959, 7.012252], [7.637368, 3.872665, 8.534514], [7.201246, 2.064179, 10.239586], [6.652814, 13.684175, 7.024415], [8.56522, 0.776917, 8.546274], [6.649425, 13.685416, 10.246197], [1.256514, 12.13196, 7.0], [1.687519, 13.951458, 8.514719], [1.246187, 12.144174, 10.199794], [2.189365, 9.033943, 7.013626], [2.620239, 10.846519, 8.534607], [2.177066, 9.039896, 10.235922], [3.102878, 5.946036, 7.01544], [3.546126, 7.748818, 8.546243], [3.106581, 5.934666, 10.241814], [4.038051, 2.83462, 7.007449], [4.466314, 4.650297, 8.526321], [4.046005, 2.832827, 10.209389], [3.499503, 14.452416, 7.00452], [5.408387, 1.545801, 8.527591], [3.477303, 14.45488, 10.220087], [10.740679, 9.81184, 7.003138], [-0.551547, 11.628923, 8.518605], [10.75457, 9.825426, 10.220892], [-0.053583, 6.714925, 7.010109], [0.383196, 8.530164, 8.528356], [-0.065121, 6.724209, 10.222924], [0.870025, 3.618057, 7.018669], [1.306425, 5.430066, 8.541672], [0.875047, 3.618548, 10.241275], [1.791105, 0.523594, 7.006572], [2.235887, 2.328294, 8.5333], [1.809687, 0.516903, 10.231292], [9.803914, 12.921188, 7.015459], [0.000729, 0.007488, 8.543756], [9.818163, 12.91158, 10.239749], [9.243521, 2.952012, 13.630794], [6.607847, 3.276595, 14.003051], [6.316548, 2.965157, 16.558657], [6.325427, 0.32478, 16.179606], [6.038278, 0.027977, 13.63366], [3.396669, 0.320902, 14.001045], [3.090377, 0.019492, 16.557001], [1.62977, 12.094277, 16.219248], [9.818063, 8.838515, 13.63692], [7.184267, 9.155214, 14.011115], [6.894255, 8.853474, 16.562815], [6.913672, 6.212317, 16.191839], [6.621931, 5.929137, 13.645524], [3.985623, 6.215234, 14.01369], [3.67362, 5.910189, 16.565787], [3.685502, 3.268086, 16.201881], [3.367172, 2.976305, 13.666383], [0.729915, 3.247025, 14.037033], [0.443968, 2.957557, 16.57582], [0.466875, 0.315095, 16.161417], [0.150858, 0.008654, 13.620104], [9.248286, 0.30883, 14.01581], [8.951351, 0.01445, 16.566443], [7.492928, 12.096508, 16.176719], [7.193591, 11.803075, 13.633387], [4.560827, 12.103631, 14.018362], [4.262628, 11.794794, 16.570314], [4.266936, 9.156578, 16.175839], [3.957598, 8.856336, 13.633585], [1.319321, 9.130814, 14.019703], [1.029427, 8.844789, 16.566556], [1.050196, 6.204507, 16.180061], [0.761047, 5.891892, 13.638893], [9.848175, 6.193239, 14.001372], [9.536602, 5.902187, 16.557775], [9.543886, 3.263677, 16.172741], [1.34028, 11.78732, 13.682291], [10.424322, 12.08101, 14.015936], [10.119611, 11.791558, 16.564853], [10.129091, 9.147872, 16.181921]]}}, "notes_on_the_results": {"warnings": ["One barrier is too near zero for this method to settle the type of alignment."]}, "run_times": ["r²SCAN+rVV10 relaxation of a free sheet in VASP, on 10×10 k-points (3 atoms): 259 s on 16 vCPUs (AMD EPYC).", "r²SCAN and HSE06 bands of a free sheet in VASP, on 18×18 k-points (3 atoms): 279 s on 16 vCPUs (Intel Xeon).", "r²SCAN bands of a free sheet with spin–orbit coupling in VASP, on 36×36 k-points, 2 runs (3 to 4 atoms): 435 to 2,094 s each on 16 vCPUs (AMD EPYC, Intel Xeon).", "r²SCAN+rVV10 relaxation of a free sheet in VASP, on 8×8 k-points (4 atoms): 1,563 s on 16 vCPUs (AMD EPYC).", "r²SCAN and HSE06 bands of a free sheet in VASP, on 12×12 k-points (4 atoms): 526 s on 16 vCPUs (AMD EPYC).", "r²SCAN+rVV10 search for the stack's spacing in VASP, on 2×2 k-points (97 atoms): 5,687 s on 60 vCPUs (AMD EPYC).", "r²SCAN+rVV10 relaxation of the stack in VASP, on 2×2 k-points (97 atoms): 4,389 s on 60 vCPUs (AMD EPYC).", "r²SCAN+rVV10 energy and dipole of the stack in VASP, on 2×2 k-points (97 atoms): 770 s on 60 vCPUs (Intel Xeon).", "r²SCAN+rVV10 energy and dipole of the stack's lower sheet in VASP, on 2×2 k-points (57 atoms): 815 s on 60 vCPUs (Intel Xeon).", "r²SCAN+rVV10 energy and dipole of the stack's upper sheet in VASP, on 2×2 k-points (40 atoms): 706 s on 60 vCPUs (AMD EPYC)."]}